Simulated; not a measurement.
{"formula": "VO3H", "space_group": "P2_1/m", "property": "effective masses", "method": {"name": "r²SCAN+rVV10 without spin–orbit coupling or phonons, as the bare bands' conductivity masses, averaged over each edge's carriers at 300 K", "program": "The DFT code and BoltzTraP2 26.3.1"}, "notes": ["The layers lie in the ab plane.", "A carrier's mass is the harmonic mean over directions.", "The distance to the next band is the least at one k-point, among the states within 0.1 eV of the edge.", "Values are capped at 50 mₑ. A heavier mass is only rough, and the interpolation's noise can make it far too light.", "Coordinates of k are in the reciprocal axes of the conventional cell.", "The remaining notes are on the crystal's structure and ground state.", "In our tests on thirteen oxides of pentavalent V, the gap in r²SCAN was from 13% narrower than the measured one to 30% wider, and more often wider."], "caution": "Some of these results are doubtful; see the notes after them.", "values": {"electron_mass_mₑ": 3.2, "electron_masses_by_direction_mₑ": {"along b": 1.8, "along a": 2.7, "normal to the ab plane": "over 50"}, "electron_mass_within_layers_mₑ": 2.1, "electron_density_of_states_mass_mₑ": 5.1, "effective_density_of_conduction_states_at_300_K_per_cm3": 2.8e+20, "conduction_bottom_at": "zone-boundary point k = (0.5, 0, −0.5)", "distance_to_the_next_conduction_band_eV": 0.33, "hole_mass_mₑ": 8.8, "hole_masses_by_direction_mₑ": {"at 2° from a": 5.4, "along b": 7.6, "at 2° from the normal to the ab plane": 43}, "hole_mass_within_layers_mₑ": 6.3, "hole_density_of_states_mass_mₑ": 11, "effective_density_of_valence_states_at_300_K_per_cm3": 9.3e+20, "valence_top_at": "Γ", "distance_to_the_next_valence_band_eV": 0.0}, "structure": {"cell": {"a": 4.9, "b": 8.516, "c": 8.118, "beta": 113.31}, "sites": [["V", "2e", 0.1327, 0.25, 0.0741], ["V", "4f", 0.2801, 0.5537, 0.8103], ["O", "2e", 0.6293, 0.25, 0.2637], ["O", "2e", 0.628, 0.25, 0.57], ["O", "2e", 0.7997, 0.25, 0.9305], ["O", "4f", 0.086, 0.1017, 0.2381], ["O", "4f", 0.3193, 0.0901, 1.001], ["O", "4f", 0.2924, 0.0555, 0.6535], ["H", "2e", 0.6246, 0.25, 0.4409], ["H", "4f", 0.5186, 0.1581, 0.5908]], "relaxed_in": "r²SCAN+rVV10", "starting_structure": "a calculated one from the Alexandria database"}, "ground_state": {"method": "r²SCAN+rVV10", "program": "dft", "energy_above_hull_meV_per_atom": 19, "magnetic_order": "none"}, "notes_on_the_results": {"notes": ["Electrons, whose edge lies at the zone-boundary point k = (0.5, 0, −0.5): 1.75 mₑ along b, 2.71 along a and over 1400 normal to the ab plane, with a harmonic mean of 3.19. Within the layers the mass runs from 1.75 mₑ along b to 2.71 along a, with a harmonic mean of 2.13. Their density-of-states mass, with all bands and valleys, is 5.05 mₑ. At the edge's own wavevector, the next band lies 0.58 eV higher. Among the states within 0.1 eV of the edge, that vertical distance falls to about 0.33 eV.", "The remaining notes are on the crystal's structure and ground state.", "The crystal's relaxation moved far from the starting structure."], "on_the_method": {"known_error": "We have no test on bands as narrow as its electrons' and holes', whose masses depend strongly on the functional, and whose real carriers often hop as small polarons."}}, "run_times": {"this_property": ["r²SCAN+rVV10 single point with band energies, 5 runs (30 atoms, 36 k-points): from 17 s (bands at 63 k-points) to 52 s (bands at 290 k-points) on 16 vCPUs (Intel Xeon), summing to 2.7 min.", "BoltzTraP2, band interpolation and Boltzmann transport (30 atoms, 8 bands, 495 irreducible k-points): 6 s on 4 vCPUs (AMD EPYC).", "Together these used 43 vCPU-minutes."]}}